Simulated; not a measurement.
{"formula": "Na3La5Cl18", "space_group": "P-6", "property": "spin–orbit splittings at the band edges", "method": {"name": "r²SCAN with spin–orbit coupling", "program": "dft", "known_error": "In our tests on 11 semiconductors with no atom heavier than tellurium, r²SCAN's split-off energies were typically 5% under the measured ones (in Carrier and Wei, arXiv:cond-mat/0403409), while its gaps are usually too narrow, and its spin splittings have had only one test against measurement (Sakano et al., arXiv:1205.3005)."}, "notes": ["The bands, and so the gap, were made self-consistent with spin–orbit coupling, with no atom moved.", "The remaining notes are on the crystal's structure and ground state.", "The gap of a halide in r²SCAN+rVV10 is typically 25 to 35% too narrow, by our tests."], "values": {"r²SCAN_gap_without_the_coupling_eV": 4.34, "r²SCAN_gap_with_the_coupling_eV": 4.28, "valence_top_at": "K", "conduction_bottom_at": "Γ", "valence_spin_splitting_meV": 38, "conduction_spin_splitting_meV": 0, "conduction_spin_splitting_coefficient_α_eV_Å": "under 0.05"}, "structure": {"cell": {"a": 7.546, "c": 12.989}, "sites": [["Na", "1a", 0, 0, 0], ["Na", "2h", "1/3", "2/3", 0.1489], ["La", "1f", "2/3", "1/3", 0.5], ["La", "2g", 0, 0, 0.3325], ["La", "2i", "2/3", "1/3", 0.1638], ["Cl", "3j", 0.4272, 0.0413, 0], ["Cl", "3k", 0.0288, 0.7516, 0.5], ["Cl", "6l", 0.0235, 0.7486, 0.1698], ["Cl", "6l", 0.4199, 0.0513, 0.3338]], "relaxed_in": "r²SCAN+rVV10", "starting_structure": "a calculated one from the Materials Project"}, "ground_state": {"method": "r²SCAN+rVV10", "program": "dft", "energy_above_hull_meV_per_atom": 9, "magnetic_order": "none"}, "notes_on_the_results": {"notes": ["Without the coupling, neither edge is a threefold level that lies clear of the other bands, so no split-off energy is given.", "Spins at the valence edge: the band's two branches lie 38 meV apart, with their spins along [0 0 1]. The edge is a valley away from the k-points at which time reversal makes them meet, so it has no linear coefficient.", "Spins at the conduction edge: the band's two branches lie within 1 meV of each other. Near Γ they have no splitting that is linear in k, or one with a coefficient under 0.05 eV Å."]}, "run_times": {"this_property": ["r²SCAN single point (26 atoms, 18 k-points): 20 s on 4 vCPUs (Intel Xeon).", "r²SCAN single point (26 atoms, 75 k-points): 16 s on 16 vCPUs (Intel Xeon).", "r²SCAN single point with band energies, 2 runs (26 atoms, 18 k-points): 19 s (bands at 15 k-points) and 24 s (bands at 25 k-points) on 16 vCPUs (Intel Xeon).", "r²SCAN+SOC single point with band energies (26 atoms, 18 k-points, with a search for the band edges over many further k-points): 2.5 min on 16 vCPUs (Intel Xeon).", "Together these used 56 vCPU-minutes."]}}